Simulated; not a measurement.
{"formula": "La2Zn2O5", "space_group": "Pnma", "property": "point defect", "of": {"defect": "Zr on La's site"}, "method": {"name": "DD-RSH-CAM supercell at one k-point, with the atoms held where r²SCAN left them after a search in PBEsol, and corrected for its size", "program": "VASP 6.6.1, with our DFT code for the band gap and the permittivities, and pydefect 0.10.1 for the correction", "known_error": "Seventeen donors' levels were 0.19 eV from measured ones on average, but the six deeper than 0.1 eV were 0.4 off and the worst 1.7."}, "notes": ["Charges from +1 to −1 were calculated, in a supercell of 144 atoms whose images lie 11.4 Å apart. There, at one mean-value k-point, away from Γ, VASP relaxed eleven defect structures with PBEsol, and then, with r²SCAN, the best at each charge that the defect held. A relaxation stops, often at its first step in the second functional, once it is predicted to gain under 4 meV more in the first or 8 meV in the second, and that gain is counted. One that runs out of steps may have up to 50 meV left. The size correction (after Kumagai and Oba) uses a static permittivity of 23 to 27 by axis.", "VASP then ran DD-RSH-CAM on four of the defect's structures and on the perfect cell, with the atoms held. Those are the states that were stable in r²SCAN or might become so, with any other spin that lay lowest in PBEsol but that neither of the two could hold, and the hybrid hasn't tested any other charge. The valence-band top is the perfect cell's highest level, moved by r²SCAN's step from its k-point to the true top, and the gap of 4.7 eV is DD-RSH-CAM's by our DFT code. DD-RSH-CAM's share of exact exchange falls from 100% at short range to 23% at long range, which is the inverse of the crystal's electronic permittivity, and is half way between at 0.3 Å.", "Only the nearest neighbours are listed, so longer bonds may be left out.", "In our tests on nine oxides of Zn, Cd or main-group metals, DD-RSH-CAM's gap was always wider than the measured one, by 0.7 eV on average. So this gap may be too wide, and levels may lie nearer one edge or both than is given.", "The remaining notes are on the crystal's structure and ground state.", "The gap of an oxide of Zn, Cd, In or tetravalent Sn in r²SCAN is often half the real one."], "caution": "Some of these results are doubtful; see the notes after them.", "values": {"host_band_gap_eV": 4.72, "stable_charges": [1, -1], "transition_levels": [{"charges": "+1/-1", "above_valence_band_eV": 4.03, "below_conduction_band_eV": 0.69}]}, "structure": {"cell": {"a": 5.545, "b": 15.868, "c": 5.682}, "sites": [["La", "8d", 0.0288, 0.1133, 0.4882], ["Zn", "4a", 0, 0, 0], ["Zn", "4c", 0.0439, 0.25, 0.9487], ["O", "4c", 0.399, 0.25, 0.8775], ["O", "8d", 0.0353, 0.6415, 0.9189], ["O", "8d", 0.2143, 0.5174, 0.2878]], "relaxed_in": "r²SCAN", "starting_structure": "a calculated one from the Alexandria database"}, "ground_state": {"method": "r²SCAN", "program": "our DFT code", "energy_above_hull_meV_per_atom": 52, "magnetic_order": "none"}, "notes_on_the_results": {"notes": ["As the Fermi level rises through the gap, the defect's charge goes from +1 to −1. (+1/−1) lies 4.03 eV above the valence-band top and 0.69 eV below the conduction-band bottom. It takes more than one electron at once (negative U), and there the charge 0 lies 0.42 eV higher.", "Counting from the valence-band top, the study from r²SCAN's energies, in HSE06's gap of 3.4 eV, has (+1/−1) at 2.78 eV. That puts (+1/−1) 0.62 eV below HSE06's conduction-band bottom.", "At a charge of +1, it has 6 O at 2.04 to 2.66 Å, where La had 6 O at 2.38 to 2.69 Å. At a charge of −1, it has 6 O at 2.07 to 2.56 Å, where La had 6 O at 2.38 to 2.69 Å, and one O atom has moved 1.6 Å away from the defect's site.", "Where Zr has a partly filled d or f shell, its levels are less sure, since its structures and spins come from semilocal functionals, and a hybrid too can misplace such a shell. At a charge of −1 the extra electrons spread widely from each of the search's usual starting structures that settled in PBEsol, whose conduction band lies too low. So four distorted starting structures were relaxed again at a k-point where that band lies 0.60 eV higher. The lowest structure that kept those electrons localised was relaxed in r²SCAN at the usual k-point, and kept them there too."]}, "run_times": {"this_property": ["Our DFT code, r²SCAN DFPT permittivity and Born charges with their ground state (36 atoms, 32 k-points, further k-points of its own for the field's response): 6 s on one H100 GPU.", "Our DFT code, RPA@r²SCAN dielectric matrix at one q-point with its ground state (36 atoms, 2 k-points, 2,086 empty bands, 150 eV screening cutoff): 1.8 min on 16 vCPUs (AMD EPYC).", "Our DFT code, DD-RSH-CAM single point (36 atoms, 18 k-points): 5.6 min on 16 vCPUs (AMD EPYC).", "Our DFT code, r²SCAN single point (36 atoms, 18 k-points): 64 s on 4 vCPUs (AMD EPYC 7R43).", "Our DFT code, HSE06 single point (36 atoms, 18 k-points): 6.5 min on 16 vCPUs (AMD EPYC).", "Our DFT code, r²SCAN single point with band energies (36 atoms, 36 k-points, bands at 4 k-points): 33 s on 4 vCPUs (Intel Xeon 6975P-C).", "Our DFT code, r²SCAN DFPT Γ-point phonons, permittivity and Born charges with their ground state (36 atoms, 32 k-points, further k-points of its own for the field's response): 10 s on one H100 GPU.", "pydefect, finite-size charge corrections, 22 runs: 2 to 11 s each on 4 vCPUs, summing to 86 s.", "Its runs, timed or not, include those on the perfect crystal, and the semilocal search for the defect's structures."]}}